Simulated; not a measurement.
{"series": "Loss of an alkene from X in AlH2X, in the gas", "what_changes": "the ligand X", "about": "These values are gathered from the members' own records, and the series may have further members that aren't given here. A pair of members is compared in the methods that have both. The methods disagree on it if two put it in opposite orders, each by more than any stated margin, and it's otherwise too close to tell if one is within that margin. Signs are counted likewise. A percentage is null where the mean size is within the margin. Agreement between methods doesn't show that they're right.", "quantities": [{"quantity": "the reaction's enthalpy at 298 K, in kJ/mol", "methods_and_checks": ["Single points, in Gaussian bases, on PBE0-D3(BJ) structures, with shared vibrational and spin–orbit terms. CCSD(T) is in a triple-zeta basis, with MP2's correction to quadruple zeta. A member may never have been made. The check that follows covers only the members that are marked as within it. On 16 measured enthalpies of reductive elimination (of H2, CH4, SiH4 or a halogen, mostly from groups 13 and 14), ωB97M-V is off by a mean of 11 kJ/mol (3.7%), and passes the marks that were set beforehand."], "members": [{"member": "AlH2(NHtBu) (X = NHtBu, tert-butylamido)", "ωB97M-V": 58.2, "PBE0-D3(BJ)": 65.2, "r²SCAN-D4": 58.6, "ωB97M(2)": 61.3, "CCSD(T)": 58.2}, {"member": "AlH2(NEtMe) (X = NEtMe, ethylmethylamido)", "ωB97M-V": 75.3, "PBE0-D3(BJ)": 89.5, "r²SCAN-D4": 80.8, "ωB97M(2)": 78.0, "CCSD(T)": 72.6}, {"member": "AlH2(NEt2) (X = NEt2, diethylamido)", "ωB97M-V": 70.6, "PBE0-D3(BJ)": 84.5, "r²SCAN-D4": 75.3, "ωB97M(2)": 73.1, "CCSD(T)": 68.1}, {"member": "AlH2(NiPr2) (X = NiPr2, diisopropylamido)", "ωB97M-V": 59.8, "PBE0-D3(BJ)": 68.5, "r²SCAN-D4": 59.7, "ωB97M(2)": 61.7, "CCSD(T)": 58.2}, {"member": "AlH2(OEt) (X = OEt, ethoxo)", "ωB97M-V": 51.8, "PBE0-D3(BJ)": 65.0, "r²SCAN-D4": 58.4, "ωB97M(2)": 52.8, "CCSD(T)": 46.2}, {"member": "AlH2(OiPr) (X = OiPr, isopropoxo)", "ωB97M-V": 56.9, "PBE0-D3(BJ)": 65.8, "r²SCAN-D4": 61.2, "ωB97M(2)": 58.6, "CCSD(T)": 53.1}, {"member": "AlH2(OtBu) (X = OtBu, tert-butoxo)", "ωB97M-V": 57.6, "PBE0-D3(BJ)": 62.1, "r²SCAN-D4": 59.4, "ωB97M(2)": 58.7, "CCSD(T)": 54.4}], "agreement": {"margin": 4.0, "all methods": {"on_each_member's_sign": {"agree": 7, "disagree": 0}, "on_each_pair's_order": {"agree": 11, "disagree": 0, "too_close_to_tell": 10}}, "PBE0-D3(BJ) against ωB97M-V": {"on_each_member's_sign": {"agree": 7, "disagree": 0}, "on_each_pair's_order": {"agree": 11, "disagree": 0, "too_close_to_tell": 10}, "mean_difference": 10.1, "mean_absolute_difference_as_percent_of_the_mean_size": 16.4, "mean_absolute_difference_in_changes_between_members_as_percent_of_their_mean_size": 47.4}, "r²SCAN-D4 against ωB97M-V": {"on_each_member's_sign": {"agree": 7, "disagree": 0}, "on_each_pair's_order": {"agree": 11, "disagree": 0, "too_close_to_tell": 10}, "mean_difference": 3.31, "mean_absolute_difference_as_percent_of_the_mean_size": 5.4, "mean_absolute_difference_in_changes_between_members_as_percent_of_their_mean_size": 33.2}, "ωB97M(2) against ωB97M-V": {"on_each_member's_sign": {"agree": 7, "disagree": 0}, "on_each_pair's_order": {"agree": 15, "disagree": 0, "too_close_to_tell": 6}, "mean_difference": 2.0, "mean_absolute_difference_as_percent_of_the_mean_size": 3.3, "mean_absolute_difference_in_changes_between_members_as_percent_of_their_mean_size": 10.3}, "CCSD(T) against ωB97M-V": {"on_each_member's_sign": {"agree": 7, "disagree": 0}, "on_each_pair's_order": {"agree": 15, "disagree": 0, "too_close_to_tell": 6}, "mean_difference": -2.77, "mean_absolute_difference_as_percent_of_the_mean_size": 4.5, "mean_absolute_difference_in_changes_between_members_as_percent_of_their_mean_size": 21.9}}}, {"quantity": "the saddle point's enthalpy over the separate reactants at 298 K, in kJ/mol", "methods_and_checks": ["Single points, in Gaussian bases, on PBE0-D3(BJ) structures, with shared vibrational and spin–orbit terms. CCSD(T) is in a triple-zeta basis, with MP2's correction to quadruple zeta. A member may never have been made. The check that follows covers only the members that are marked as within it. A check on 9 measured activation energies (of β-hydride elimination from alkyls of B, Al and Ga, and of the decay of SiH4, Si2H6 and GeH4) missed its marks, as only 5 gave a saddle in PBE0. With ωB97M-V added for such saddles, 9 of the same cases give one, and ωB97M-V is off by a mean of 10 kJ/mol (6.3%), and most on Si2H6, whose saddle lies under its products. Its changes between like molecules are 83% off, and too few are clear for a verdict."], "members": [{"member": "AlH2(NHtBu) (X = NHtBu, tert-butylamido)", "ωB97M-V": 309.6, "PBE0-D3(BJ)": 298.0, "r²SCAN-D4": 296.1, "ωB97M(2)": 315.6, "CCSD(T)": 315.0}, {"member": "AlH2(NEtMe) (X = NEtMe, ethylmethylamido)", "ωB97M-V": 313.0, "PBE0-D3(BJ)": 305.3, "r²SCAN-D4": 300.2, "ωB97M(2)": 314.9, "CCSD(T)": 312.8}, {"member": "AlH2(NEt2) (X = NEt2, diethylamido)", "ωB97M-V": 309.6, "PBE0-D3(BJ)": 299.0, "r²SCAN-D4": 294.4, "ωB97M(2)": 314.4, "CCSD(T)": 313.4}, {"member": "AlH2(NiPr2) (X = NiPr2, diisopropylamido)", "ωB97M-V": 290.2, "PBE0-D3(BJ)": 280.3, "r²SCAN-D4": 277.9, "ωB97M(2)": 294.8, "CCSD(T)": 294.6}, {"member": "AlH2(OEt) (X = OEt, ethoxo)", "ωB97M-V": 266.0, "PBE0-D3(BJ)": 263.1, "r²SCAN-D4": 248.8, "ωB97M(2)": 267.6, "CCSD(T)": 270.8}, {"member": "AlH2(OiPr) (X = OiPr, isopropoxo)", "ωB97M-V": 259.0, "PBE0-D3(BJ)": 253.6, "r²SCAN-D4": 238.0, "ωB97M(2)": 260.7, "CCSD(T)": 265.1}, {"member": "AlH2(OtBu) (X = OtBu, tert-butoxo)", "ωB97M-V": 248.5, "PBE0-D3(BJ)": 241.2, "r²SCAN-D4": 224.6, "ωB97M(2)": 249.8, "CCSD(T)": 256.2}], "agreement": {"margin": 4.0, "all methods": {"on_each_member's_sign": {"agree": 7, "disagree": 0}, "on_each_pair's_order": {"agree": 18, "disagree": 0, "too_close_to_tell": 3}}, "PBE0-D3(BJ) against ωB97M-V": {"on_each_member's_sign": {"agree": 7, "disagree": 0}, "on_each_pair's_order": {"agree": 18, "disagree": 0, "too_close_to_tell": 3}, "mean_difference": -7.91, "mean_absolute_difference_as_percent_of_the_mean_size": 2.8, "mean_absolute_difference_in_changes_between_members_as_percent_of_their_mean_size": 11.6}, "r²SCAN-D4 against ωB97M-V": {"on_each_member's_sign": {"agree": 7, "disagree": 0}, "on_each_pair's_order": {"agree": 18, "disagree": 0, "too_close_to_tell": 3}, "mean_difference": -16.6, "mean_absolute_difference_as_percent_of_the_mean_size": 5.8, "mean_absolute_difference_in_changes_between_members_as_percent_of_their_mean_size": 16.2}, "ωB97M(2) against ωB97M-V": {"on_each_member's_sign": {"agree": 7, "disagree": 0}, "on_each_pair's_order": {"agree": 18, "disagree": 0, "too_close_to_tell": 3}, "mean_difference": 3.13, "mean_absolute_difference_as_percent_of_the_mean_size": 1.1, "mean_absolute_difference_in_changes_between_members_as_percent_of_their_mean_size": 6.9}, "CCSD(T) against ωB97M-V": {"on_each_member's_sign": {"agree": 7, "disagree": 0}, "on_each_pair's_order": {"agree": 18, "disagree": 0, "too_close_to_tell": 3}, "mean_difference": 4.57, "mean_absolute_difference_as_percent_of_the_mean_size": 1.6, "mean_absolute_difference_in_changes_between_members_as_percent_of_their_mean_size": 8.7}}}]}